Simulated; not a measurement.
{"formula": "BaSr2F6", "space_group": "I4/mmm", "property": "point defect", "of": {"defect": "Sm on Sr's site"}, "method": {"name": "r²SCAN supercell at one k-point, searched from several starting structures in PBEsol, relaxed in VASP, given its energies by single points in our DFT code, corrected for its size, and set against HSE06's band edges, with the 4f electrons of Sm held in the core, as many as Sm³⁺ has", "program": "VASP 6.6.1 for the supercells' structures, with our DFT code for their energies, our DFT code for the band edges and the permittivity, our DFT code for the search for higher spins, and pydefect 0.10.1 for the correction", "known_error": "This sort of defect wasn't checked systematically, but donors' levels deeper than 0.1 eV were 0.4 eV from measured ones on average, and anion vacancies' 0.6 eV; any level at which the 4f shell of Sm gains or loses an electron is missing, and so is any charge that needs one; formation energies were 0.5 eV off for Schottky and Frenkel pairs, nearly all in halides, and a like calculation of neutral oxygen vacancies was 0.8 eV off. All those tests but the oxygen vacancies' had VASP's energies for the supercells, and not our DFT code's. For those energies the cells weren't relaxed again in our DFT code, which would usually change the energies only slightly. A capture's relaxation and emission peak are more sensitive to that."}, "notes": ["Charges from +1 to −1 were calculated, in a supercell of 81 atoms whose images lie 12.5 Å apart. There, at one mean-value k-point, away from Γ, VASP relaxed ten defect structures with PBEsol, and then, with r²SCAN, the best at each charge that the defect held. A relaxation stops, often at its first step in the second functional, once it is predicted to gain under 4 meV more in the first or 8 meV in the second, and that gain is counted. One that runs out of steps may have up to 50 meV left. The size correction (after Kumagai and Oba) uses a static permittivity of 7.1.", "The 4f electrons of Sm are held in the core, so any band edge, level or trapping that they would bring is left out.", "The remaining notes are on the crystal's structure and ground state.", "The gap of a halide in r²SCAN is typically 25 to 35% too narrow, by our tests."], "caution": "Some of these results are doubtful; see the notes after them.", "structure": {"cell": {"a": 4.177, "c": 17.895}, "sites": [["Ba", "2a", 0, 0, 0], ["Sr", "4e", 0, 0, 0.3295], ["F", "4d", 0, 0.5, 0.25], ["F", "8g", 0, 0.5, 0.0904]], "relaxed_in": "r²SCAN", "starting_structure": "a calculated one from the Alexandria database"}, "values": {"host_band_gap_eV": 8.66, "stable_charges": [1, 0], "further_charges_may_be_stable": true, "transition_levels": [{"charges": "+1/0", "above_valence_band_eV": 7.87, "below_conduction_band_eV": 0.79}], "formation_energy_with_fermi_level_at_valence_band_top_eV": {"+1": -7.02, "0": 0.85}, "formation_energy_with_fermi_level_in_mid_gap_eV": -2.69, "growth_for_these_energies": {"favours_the_defect": "most", "chemical_potentials_from_elements_at_0_K_eV": {"Sm": 0.0, "Sr": -0.57}, "in_equilibrium_with": ["the phases into which the crystal would decompose, in its place", "elemental Sm", "solid BaF₂ from the Materials Project", "solid SrF₂ from the Materials Project", "solid Ba₄Sm₃F₁₇ (structure by analogy)"]}, "unpaired_electrons_outside_4f_shells": {"+1": 0, "0": 1}, "capture_of_a_carrier": {"charge_before": 0, "captures": "hole", "zero_phonon_line_eV": 7.87, "relaxation_energy_eV": 1.48, "mean_phonon_energy_meV": 36, "huang_rhys_factor": null, "classical_barrier_to_nonradiative_capture_eV": null, "emission_peak_if_radiative_eV": 6.39, "emission_width_at_300_K_eV": 0.7}}, "ground_state": {"method": "r²SCAN", "program": "our DFT code", "energy_above_hull_meV_per_atom": 14, "magnetic_order": "none"}, "notes_on_the_results": {"notes": ["Aligned by the mean electrostatic potential, HSE06's valence-band top lies 1.03 eV below r²SCAN's, and its conduction-band bottom 0.41 eV above r²SCAN's, whose gap is 7.23 eV with the supercell's settings. Unless it is said below, a deep level stays put while those edges move, so its depth changes by that edge's shift.", "The formation energies and levels are from single points in our DFT code with r²SCAN, at the same k-point, on the structures that VASP relaxed: the perfect cell's and the defect's at charges of +1, 0 and −1. The elements' energies are our DFT code's too, as the chemical potentials are. The structures, the spins, the orbitals that decide which states count and the relaxation that follows a capture are VASP's. So are r²SCAN's own gap and band edges above, and the energy by which the perfect crystal traps a carrier, which therefore compares only roughly with the energies here. Our DFT code holds the 4f electrons of Sm in the core too, with an f projector that was set by agreement with VASP.", "At a charge of +1, it has 8 F at 2.36 Å, where Sr had 8 F at 2.53 Å. At a charge of 0, with one unpaired electron and 31% of the atoms' spin on one Sm, it has 8 F at 2.37 to 2.45 Å, where Sr had 8 F at 2.53 Å. At a charge of −1, with two unpaired electrons and 44% of the atoms' spin on one Sm and two Ba, it has 8 F at 2.30 to 2.45 Å, where Sr had 8 F at 2.53 Å.", "The competing phases have Sm only as trivalent, so a real phase with another valence could raise the defect's least cost. These energies put the crystal 14 meV per atom above its competing phases of other formulas, which is within the functional's error, so it is taken as level with them, which narrows the chemical potentials' range or fixes them.", "Where a closed shell's last filled and first empty orbitals lay close in energy and were at least partly localised, our DFT code relaxed it in r²SCAN both without spin and as a triplet. For the charge of −1, where they lay 0.42 eV apart, the triplet was then relaxed in VASP too, and there it lies 0.24 eV lower than the closed shell, and so takes its place. No state with opposed spins and no net moment was sought.", "At a charge of 0 the defect can capture a hole from the valence-band top, which frees 7.87 eV. The atoms then move, by 3.4 amu^½ Å in mass-weighted distance, and give 1.48 eV to phonons, so the emission peaks at 6.39 eV. Of that relaxation, 0.55 eV is the correction for the cell's size, mostly for the ions' polarisation beyond it. The motion and its forces are only those within the cell. By the forces that set off that motion, the phonons' mean energy is 36 meV. That makes the band 0.54 eV wide at half its height in the cold, and 0.70 eV at 300 K. The classical barrier to capture and the Huang–Rhys factor are too sensitive to the small forces that were left on the initial structure to be given. Any error in HSE06's gap passes into these energies. Stiff modes rule the phonons' mean energy, so a Huang–Rhys factor made from it would be a lower bound. This isn't the light of a transition within Sm's own d or f shells, which wasn't calculated. The hole is taken from its band's edge, though by this method it first traps itself in this crystal, by 1.76 eV, which would lower the zero-phonon line by as much. In our tests in GaN, this method's emission peaks were 0.15 to 0.9 eV too low.", "At a charge of −1, but for the move of the conduction-band bottom to HSE06's, electrons are bound hardly more deeply than in the perfect crystal, if at all, and may lie on the host. So that charge isn't counted. Whether a charge more negative than 0 is stable isn't known, since that turns on an energy that this method can't give.", "These numbers aren't settled, and are only for information. With the Fermi level at the valence-band top, the formation energy came out at 9.21 eV at a charge of −1. Counted from the valence-band top, the runs put the level (0/−1) at 8.36 eV.", "F₂ is taken as no richer than at 1000 K and 1 bar, and all else is at 0 K. With the Fermi level less than 7.02 eV above the valence-band top its energy is below zero, so it would form until it had pushed the Fermi level back.", "Each charge's spin was chosen at a k-point that splits degenerate levels, and in PBEsol unless another came close there or a triplet was run as above, so a higher one may be the true one. Only the nearest neighbours are listed, so longer bonds may be left out. HSE06 often makes so wide a gap too narrow, by a few tenths of an eV or, in the widest, by over 2 eV, so levels may lie further from one edge or both than is given, and one just inside the true gap may be missed. The edges' error also passes into the formation energies of charged states, and of those with a shallow or localised carrier."]}, "run_times": {"this_property": ["Our DFT code, r²SCAN single point (9 atoms, 64 k-points): 6 s on 4 vCPUs (AMD EPYC).", "Our DFT code, HSE06 single point with band energies (9 atoms, 75 k-points, bands at 4 k-points): 39 s on 16 vCPUs (AMD EPYC).", "Our DFT code, r²SCAN single point with band energies (9 atoms, 147 k-points, bands at 4 k-points): 7 s on 4 vCPUs (AMD EPYC).", "Our DFT code, r²SCAN DFPT Γ-point phonons, permittivity and Born charges with their ground state (9 atoms, 64 k-points, further k-points of its own for the field's response): 15 s on 16 vCPUs (AMD EPYC).", "pydefect, finite-size charge corrections, 13 runs: 2 to 4 s each on 4 vCPUs, summing to 30 s.", "Our DFT code, r²SCAN relaxation of a supercell's atoms, to compare its spins, 2 runs (81 atoms, 1 k-point): 69 s (2 steps) and 16 min (spin-polarised, 14 steps) on 4 vCPUs (Intel Xeon).", "Our DFT code, r²SCAN single point, 3 runs (81 atoms, 1 k-point): from 7 s (charged cell) to 41 s (spin-polarised, charged cell) on 16 vCPUs (Intel Xeon), summing to 62 s.", "Our DFT code, r²SCAN single point (81 atoms, 1 k-point): 30 s on 4 vCPUs (Intel Xeon).", "Its runs, timed or not, include those on the perfect crystal, and any on an element, but not those behind its hull of competing phases."]}}